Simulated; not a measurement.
{"formula": "Cu2WO4", "space_group": "P-1", "property": "point defect", "of": {"defect": "S on O's site", "site": ["O", "2i", 0.1341, 0.6645, 0.6025]}, "method": {"name": "HSE06 supercell at one k-point, with the atoms held where r²SCAN left them after a search in PBEsol, and corrected for its size", "program": "VASP 6.6.1, with our DFT code for the band gap and the permittivities, and pydefect 0.10.1 for the correction", "known_error": "This sort of defect wasn't checked systematically, but donors' levels deeper than 0.1 eV were 0.3 eV from measured ones on average, and anion vacancies' 0.5 eV; it binds localised holes less deeply than our study in r²SCAN, by up to 2 eV in the widest gaps."}, "notes": ["An electron that might trap itself beside it wasn't sought. Only the nearest neighbours are listed, so longer bonds may be left out.", "The remaining notes are on the crystal's structure and ground state.", "r²SCAN binds monovalent Cu in oxides too weakly against divalent Cu and the metal, by about 0.1 eV for each Cu atom in our test against measurement. So it makes Cu₂O unstable against CuO and Cu, though the real one is stable.", "r²SCAN puts Cu's and Ag's filled d levels too high, so such a compound's gap is typically 0.8 to 1.5 eV too narrow, and can close."], "caution": "Some of these results are doubtful; see the notes after them.", "structure": {"cell": {"a": 5.861, "b": 7.89, "c": 8.142, "alpha": 110.19, "beta": 95.1, "gamma": 93}, "sites": [["Cu", "1a", 0, 0, 0], ["Cu", "1b", 0, 0, 0.5], ["Cu", "2i", 0.1283, 0.3617, 0.0481], ["Cu", "2i", 0.143, 0.2423, 0.3368], ["Cu", "2i", 0.2193, 0.7041, 0.4013], ["W", "2i", 0.3475, 0.638, 0.7747], ["W", "2i", 0.4913, 0.072, 0.8201], ["O", "2i", 0.1341, 0.6645, 0.6025], ["O", "2i", 0.1389, 0.5415, 0.8754], ["O", "2i", 0.2493, 0.0652, 0.6696], ["O", "2i", 0.2801, 0.8215, 0.2472], ["O", "2i", 0.2921, 0.9226, 0.9488], ["O", "2i", 0.4196, 0.2871, 0.0086], ["O", "2i", 0.4342, 0.1735, 0.2867], ["O", "2i", 0.489, 0.4536, 0.658]], "relaxed_in": "r²SCAN", "starting_structure": "a calculated one from the Materials Project"}, "values": {"host_band_gap_eV": 2.34, "stable_charges": null, "transition_levels": [{"charges": "+1/0", "above_valence_band_eV": null, "below_conduction_band_eV": null}]}, "ground_state": {"method": "r²SCAN", "program": "our DFT code", "energy_above_hull_meV_per_atom": 54, "magnetic_order": "none"}, "notes_on_the_results": {"notes": ["Charges from +2 to −2 were calculated, in a supercell of 84 atoms whose images lie 10.1 Å apart. There, at one mean-value k-point, away from Γ, VASP relaxed 15 defect structures with PBEsol, and then, with r²SCAN, the best at each charge that the defect held. A relaxation stops, often at its first step in the second functional, once it is predicted to gain under 4 meV more in the first or 8 meV in the second, and that gain is counted. One that runs out of steps may have up to 50 meV left. The size correction (after Kumagai and Oba) uses a static permittivity of 10.8 to 12.5 by axis. Of three sites it is on the one that is lowest at a charge of 0, by 0.36 and 0.93 eV in PBEsol. Its other charges were started only there, and on another site its levels may differ. Of the eight sites that O has, only three were calculated.", "VASP then ran HSE06 on two of the defect's structures and on the perfect cell, with the atoms held. Those are the states that were stable in r²SCAN or might become so, and the hybrid hasn't tested any other charge. The valence-band top is the perfect cell's highest level, moved by r²SCAN's step from its k-point to the true top, and the gap of 2.3 eV is HSE06's by our DFT code. These values leave out spin–orbit coupling, which narrows the ground state's gap by 0.05 eV.", "A carrier is widely spread in the hybrid. In so small a cell its exchange with itself and the size correction then make its level too deep, so that isn't settled.", "As the Fermi level rises through the gap, the defect's charge seems to go from +1 to 0. (+1/0) isn't settled, and came out 0.30 eV above the valence-band top and 2.03 eV below the conduction-band bottom. No negative state was found to be stable in the gap.", "Counting from the valence-band top, the study from r²SCAN's energies, in the same gap, has (+1/0) at 0.22 eV. That study's energy at a charge of +1 isn't plain r²SCAN's, whose self-interaction tends to spread a carrier. The trapped hole's energy is taken from its orbital, as calculated in the same structure without that carrier.", "At a charge of 0, it has 2 Cu at 2.08 Å and 1 W at 2.32 Å, where O had 2 Cu at 1.86 Å and 1 W at 1.87 Å, and lies 0.4 Å off the site. At a charge of +1, with one unpaired electron and 66% of the atoms' spin on two Cu, it has 2 Cu at 2.08 Å and 1 W at 2.35 Å, where O had 2 Cu at 1.86 Å and 1 W at 1.87 Å, and lies 0.4 Å off the site.", "At a charge of +1 a carrier has a wide orbital, which in so small a cell gains up to 0.12 eV too much by exchange with itself, so it may be bound that much less.", "The remaining notes are on the crystal's structure and ground state.", "Learned potentials relaxed some other structures of this formula and put them higher, and DFT didn't calculate them, so one may still be lower."]}, "run_times": {"this_property": ["Our DFT code, r²SCAN single point (28 atoms, 36 k-points): 11 s on 16 vCPUs (AMD EPYC).", "Our DFT code, HSE06 single point with band energies (28 atoms, 48 k-points, bands at 4 k-points): 4.4 min on 32 vCPUs (AMD EPYC).", "Our DFT code, r²SCAN single point with band energies (28 atoms, 60 k-points, bands at 4 k-points): 11 s on 16 vCPUs (AMD EPYC).", "Our DFT code, r²SCAN DFPT Γ-point phonons, permittivity and Born charges with their ground state (28 atoms, 72 k-points, further k-points of its own for the field's response): 3.0 min on 16 vCPUs (AMD EPYC).", "pydefect, finite-size charge corrections, 16 runs: 2 to 5 s each on 4 vCPUs, summing to 48 s.", "Its runs, timed or not, include those on the perfect crystal, and the semilocal search for the defect's structures."]}}